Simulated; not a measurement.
{"formula": "LiCoO2", "space_group": "R-3m", "property": "relaxed structure and ground state", "method": {"name": "PBE", "program": "dft", "in_general": "The crystal is relaxed with density functional theory in a plane-wave PAW code, using PBE, a GGA functional, with spin. DFT starts from a learned potential's guess (PET-MAD or PET-OMat) where that lies near the starting structure, and from the starting structure too where the guess goes far. A few collinear magnetic orders are tried wherever a moment survives, and the relaxation keeps the starting symmetry unless such an order lowers it. All this is at 0 K, for perfectly ordered crystals, without zero-point energy, spin–orbit coupling, a Hubbard U or long-range dispersion forces."}, "structure": {"cell": {"a": 2.849, "c": 14.019}, "sites": [["Li", "3a", 0, 0, 0], ["Co", "3b", 0, 0, 0.5], ["O", "6c", 0, 0, 0.239]], "relaxed_in": "PBE", "starting_structure": "a measured one from the Crystallography Open Database", "before_relaxation": {"space_group": "R-3m", "cell": {"a": 2.815, "c": 14.052}, "sites": [["Li", "3a", 0, 0, 0], ["Co", "3b", 0, 0, 0.5], ["O", "6c", 0, 0, 0.2397]]}}, "values": {"volume_Å3_per_atom": 8.21, "density_g_per_cm3": 4.95, "formation_energy_eV_per_atom": -1.484, "band_gap_eV": 1.04, "least_direct_gap_eV": 1.08, "magnetic_order": "none"}, "measured": ["Measured at 298 K: a = 2.815 Å and c = 14.052 Å (Lin et al., Crystal Growth & Design, 2012; COD 4505482). The relaxed volume is 2.2% larger. In the measured cell, the relaxed fractional coordinates put every atom within 0.01 Å of its measured place."], "notes_on_the_results": {"notes": ["Relaxed LiCoO₂: space group R-3m, 4 atoms in the primitive cell, 8.21 Å³ per atom, 4.95 g/cm³", "Neighbours: Li has 6 O at 2.11 Å [LiO₆ octahedron, angles 85 to 95°]. Co has 6 O at 1.93 Å [CoO₆ octahedron, angles 85 to 95°]. O has 3 Co at 1.93 Å and 3 Li at 2.11 Å. The shortest Li–Li distance is 2.85 Å, Co–Co 2.85 Å and Li–Co 2.86 Å.", "Formation energy: −1.484 eV per atom, from bcc Li (space group Im-3m), ferromagnetic hcp Co (space group P6_3/mmc) and O₂ molecules.", "Magnetism: no moments. No lower state came from starting with parallel or opposed spins.", "Band gap (PBE): 1.04 eV, indirect, from a point near k = (0.19, 0.01, 1.22) to a point near k = (0.28, 0, 1.11). At their nearest, the two edges' k-points lie 0.20 Å⁻¹ apart. The least direct gap is 1.08 eV, at a point near k = (0.25, 0, 1.1). Here k is in the reciprocal axes of the conventional cell."]}, "run_times": {"this_calculation": ["PBE single point, 8 runs: from 1 s (4 atoms, 196 k-points, light settings) to 64 s (8 atoms, 256 k-points, spin-polarised, light settings) on 4 vCPUs, summing to 2.4 min.", "PBE relaxation (4 atoms, 256 k-points, 6 steps): 3 s on 4 vCPUs (AMD EPYC).", "PBE single point with band energies, 2 runs (4 atoms, 256 k-points): 2 s (bands at 182 k-points) and 2 s (bands at 43 k-points) on 4 vCPUs (Intel Xeon).", "Together these used 10 vCPU-minutes."]}}